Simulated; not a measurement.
{"formula": "Ag2AlSbS4", "space_group": "P1", "property": "band gap under pressure", "method": {"name": "r²SCAN, from cells of slightly less and more volume with the shape and atoms relaxed, at 0 K", "program": "dft", "known_error": "In our tests of r²SCAN on nine mostly stiff crystals without moments, the gap's dE/d ln V was on average 1.0 eV from the measured one and its dE/dP 7 meV per GPa, though a soft crystal's error per GPa can be many times that."}, "notes": ["The slopes leave out spin–orbit coupling, which can change them.", "The remaining notes are on the crystal's structure and ground state.", "r²SCAN puts Cu's and Ag's filled d levels too high, so such a compound's gap is typically 0.6 to 1.1 eV too narrow, and can close."], "caution": "Some of these results are doubtful; see the notes after them.", "values": {"gap_slope_with_pressure_meV_per_GPa": -86.2, "gap_slope_with_log_volume_eV": 3.42, "least_direct_gap_slope_with_log_volume_eV": null, "hydrostatic_bulk_modulus_GPa": 39.7}, "structure": {"cell": {"a": 5.236, "b": 6.054, "c": 6.689, "alpha": 107.03, "beta": 114.08, "gamma": 91.05}, "sites": [["Ag", "1a", 0, 0, 0], ["Ag", "1a", 0.1955, 0.7366, 0.4715], ["Al", "1a", 0.7228, 0.2646, 0.52], ["Sb", "1a", 0.5446, 0.5144, 1.0092], ["S", "1a", 0.0645, 0.5931, 0.7588], ["S", "1a", 0.3604, 0.3904, 0.2597], ["S", "1a", 0.5554, 1.1181, 0.7234], ["S", "1a", 0.8178, 0.9659, 0.2942]], "relaxed_in": "r²SCAN", "starting_structure": "a calculated one from the Alexandria database"}, "ground_state": {"method": "r²SCAN", "program": "dft", "energy_above_hull_meV_per_atom": 92, "band_gap_eV": 1.38, "band_gap_with_spin_orbit_eV": 1.33, "magnetic_order": "none"}, "notes_on_the_results": {"notes": ["With 2% less and more volume (steps of 0.02 in ln V), and the shape and atoms relaxed, the pressure changes by +0.85 and −0.74 GPa, which is a bulk modulus of 39.7 GPa. Each 1% of volume changes a by 0.69%, b by 0.18% and c by 0.24%, and the angles too.", "The r²SCAN gap changes by −68 meV when squeezed and by +69 meV when stretched, so dE/d ln V is 3.42 eV and dE/dP is −86.2 meV per GPa.", "The least direct gap changes by −59 meV when squeezed and by +68 meV when stretched. Those make no single slope. The squeezed side alone gives a dE/d ln V of 2.95 eV and the stretched side 3.42, and neither counts as a result.", "The remaining notes are on the crystal's structure and ground state.", "The crystal's relaxation moved far from the starting structure."]}, "run_times": {"this_property": ["r²SCAN relaxation in a fixed cell, 11 runs (8 atoms, 240 k-points): from 18 s (4 steps) to 43 s (6 steps) on 16 vCPUs, summing to 6.2 min.", "r²SCAN single point with band energies, 3 runs (8 atoms, bands at 109 k-points): from 21 s to 23 s (both of those: 60 k-points) on 4 vCPUs (Intel Xeon), summing to 66 s.", "Together these used 1.7 vCPU-hours."]}}